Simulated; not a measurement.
{"formula": "NbWPd6", "space_group": "Pmm2", "property": "electric field gradients and quadrupole couplings", "method": {"name": "r²SCAN", "program": "our DFT code", "known_error": "In our tests on 74 crystals, 83 quadrupole couplings of various elements lay typically 10% from the measured ones, and within 25% four times in five, though small ones can be far off."}, "notes": ["The gradients are for atoms at rest. Vzz is the tensor's principal value of largest size. A coupling is the size of eQVzz/h, for the isotope's tabulated quadrupole moment Q (Stone, IAEA, INDC(NDS)-0833, 2021). A site's number counts its element's sites in the structure's order.", "Spin–orbit coupling is left out, which can move the gradients at and beside W. In our tests it moved some heavy elements' by next to nothing, and Bi's in Bi₂Se₃ by over half.", "We haven't compared a gradient at W with measurement, so the known error doesn't cover it."], "caution": "Some of these results are doubtful; see the notes after them.", "values": {"sites": {"Nb": {"Vzz_1e21_V_per_m2": 5.07, "asymmetry": 0.23, "Vzz_axis": "along b (towards a neighbouring Pd)", "isotope": "93Nb", "quadrupole_coupling_size_MHz": 39.3, "highest_NQR_line_MHz": 6.52}, "W": {"Vzz_1e21_V_per_m2": 8.11, "asymmetry": 0.51}, "Pd1": {"Vzz_1e21_V_per_m2": 10.2, "asymmetry": 0.55, "isotope": "105Pd", "quadrupole_coupling_size_MHz": 162, "highest_NQR_line_MHz": 46.3}, "Pd2": {"Vzz_1e21_V_per_m2": -5.5, "asymmetry": 0.98, "isotope": "105Pd", "quadrupole_coupling_size_MHz": 87.8, "highest_NQR_line_MHz": 23.3}, "Pd3": {"Vzz_1e21_V_per_m2": 0.61, "asymmetry": 0.47, "isotope": "105Pd", "quadrupole_coupling_size_MHz": 9.75, "highest_NQR_line_MHz": 2.81}, "Pd4": {"Vzz_1e21_V_per_m2": -0.73, "asymmetry": 0.0, "isotope": "105Pd", "quadrupole_coupling_size_MHz": 11.6, "highest_NQR_line_MHz": 3.49}}}, "structure": {"cell": {"a": 4.563, "b": 5.448, "c": 4.839}, "sites": [["Nb", "1a", 0, 0, 0], ["W", "1d", 0.5, 0.5, 0.3129], ["Pd", "1b", 0, 0.5, 0.0077], ["Pd", "1c", 0.5, 0, 0.3152], ["Pd", "2g", 0, 0.2531, 0.4947], ["Pd", "2h", 0.5, 0.2529, 0.8192]], "relaxed_in": "r²SCAN", "starting_structure": "a calculated one from the Open Quantum Materials Database"}, "ground_state": {"method": "r²SCAN", "program": "our DFT code", "energy_above_hull_meV_per_atom": 61, "magnetic_order": "none"}, "notes_on_the_results": {"notes": ["By Löwdin's projections, Nb's d orbitals hold 4.09 electrons, and dxy + dx²−y² − (dxz + dyz)/2 − dz² is +0.11, with z along the axis of Vzz. These counts move charge from anions to cations, so they compare only between sites with like neighbours, and to about 0.03 electron. A positive imbalance makes Vzz more positive, but uneven p orbitals, which aren't counted, often outweigh it.", "The gradient at Pd1, Pd2, Pd3 and Pd4 is what is left of large parts that cancel. In our repeats of gradients over 0.3 × 10²¹ V/m² that passed our other checks, our DFT code's and VASP's sizes differed by over a quarter at 3 of 36 sites of Pd and 12 of 55 of Pt.", "At W, Pd1, Pd2, Pd3 and Pd4, a coarser mesh of k-points may change the gradient by up to a quarter, or by 0.04 × 10²¹ V/m² where it is small.", "Where the asymmetry is near 1, Vzz's sign and axis say little."]}, "run_times": {"this_property": ["Our DFT code, r²SCAN single point with electric field gradients, 2 runs (8 atoms): 25 s (1,540 k-points) and 45 s (3,380 k-points) on 16 vCPUs (AMD EPYC).", "Our DFT code, r²SCAN single point (8 atoms, 700 k-points): 64 s on 4 vCPUs (Intel Xeon).", "Together these used 23 vCPU-minutes."]}}